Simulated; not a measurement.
{"formula": "Zr4MoAu3", "space_group": "P4/mmm", "property": "magnetic ground state among collinear orders", "method": {"name": "r²SCAN", "program": "dft", "known_error": "On metals with no moment on V to Ni or in an f shell in our tests, it told rightly whether a magnet has a net moment or is an antiferromagnet in 4 of 7, gave moments to 7 of 18 that have no magnetic order, and made weak magnets' moments several times too large. Its competing phases and elements may have used any of our builds. Put on one zero, their energies agreed within 0.13 meV per atom in nine of ten, but about one magnetic run in fifty ended in another state."}, "notes": ["The moments are spins alone, and a site's is that within a sphere whose radius is about 0.4 of its atom's shortest bond.", "A label such as Zr2 counts that element's sites, in the structure's order.", "The values with spin–orbit coupling rest on a further run, with no atom moved and the spins started along c. All the others leave it out.", "r²SCAN can give a metal moments that are too large, or that the real one lacks, and can choose the wrong order."], "caution": "Some of these results are doubtful; see the notes after them.", "values": {"magnetic_order": "antiferromagnetic", "kind_of_order_is_decided_in_this_method": false, "net_moment_μB_per_formula_unit": 0.0, "site_moments_μB": {"Zr2": [0.42, -0.42], "Au2": [0.04, -0.04]}, "with_spin_orbit": {"sizes_of_spin_moments_μB": {"Zr": {"from": 0.0, "to": 0.4}}}, "without_it_on_the_same_k_points": {"sizes_of_spin_moments_μB": {"Zr": {"from": 0.01, "to": 0.41}}}, "list_of_orders": [{"order": "spins opposed in none of the Zr2–Zr2 pairs at 3.39 Å, none at 3.49 Å and all at 10.20 Å", "energy_meV_per_magnetic_atom": -0.8}, {"order": "parallel spins", "energy_meV_per_magnetic_atom": 0}, {"order": "the ground state's order (spins opposed in none of the Zr2–Zr2 pairs at 3.39 Å, all at 3.49 Å and none at 10.20 Å)", "energy_meV_per_magnetic_atom": 4.2}, {"order": "spins opposed in none of the Zr2–Zr2 pairs at 3.39 Å, all at 3.49 Å and all at 10.20 Å", "energy_meV_per_magnetic_atom": 6.9}]}, "structure": {"cell": {"a": 3.366, "c": 13.855}, "sites": [["Zr", "2g", 0, 0, 0.1142], ["Zr", "2g", 0, 0, 0.3712], ["Mo", "1c", 0.5, 0.5, 0], ["Au", "1d", 0.5, 0.5, 0.5], ["Au", "2h", 0.5, 0.5, 0.2403]], "relaxed_in": "r²SCAN", "starting_structure": "a calculated one from the Alexandria database"}, "ground_state": {"method": "r²SCAN", "program": "dft", "energy_above_hull_meV_per_atom": 53}, "notes_on_the_results": {"notes": ["By their coarse meshes of k-points, the list's energies can be several meV off.", "The magnetic order is undecided, since the lowest states are too close to rank with confidence. One of them has a net moment of 1.8 μB per formula unit, and the values are for another. Spins are parallel out to 3.37 Å, and opposed in all of the Zr2–Zr2 pairs at 3.57 Å and in none at 4.76 Å. The spins form (001) layers 3.6 to 10.3 Å apart, two up and two down.", "This is the lowest state found from 14 collinear starts. The list's distances and energies, per magnetic atom, are from rougher runs with fewer k-points, on the structure relaxed from parallel spins. With the two compared states relaxed and with the full k-points, this state lies 0.9 meV per magnetic atom below parallel spins. The order that is lowest in the list ends 1.4 meV per magnetic atom above this one. The list leaves out further states, from +8.9 up. The atoms that count as magnetic here are half of the Zr."]}}